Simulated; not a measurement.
{"formula": "BaGa2O4", "space_group": "Cmc2_1", "property": "shifts of the vibrations at Γ with pressure", "method": {"name": "harmonic modes at Γ, from force constants by perturbation theory in r²SCAN, in cells with 2% less and more volume, with the shape and atoms relaxed", "program": "The DFT code, with our own scripts for the modes and their slopes", "known_error": "In our tests on 14 insulators without moments, half of 62 measured slopes, all under 10 cm⁻¹ per GPa, were met within 0.4, and nine in ten within 1.1."}, "notes": ["A Grüneisen parameter is −d ln ν/d ln V, and a slope is that times the frequency over the bulk modulus, both at zero pressure and 0 K.", "In our tests, two codes' Grüneisen parameters differed by up to 0.15 for lines above 170 cm⁻¹, and mostly by up to 0.4 for those from 90 to 150, and none under 90 was compared. For a line near 90 cm⁻¹ that pressure softens fast, they were −5.9 and −4.4.", "Polar modes are taken at their transverse frequencies.", "The remaining notes are on the crystal's structure and ground state.", "The gap in r²SCAN is typically 20 to 30% too narrow, by our tests."], "structure": {"cell": {"a": 8.51, "b": 18.835, "c": 5.337}, "sites": [["Ba", "4a", 0, 0.1195, 0], ["Ba", "4a", 0, 0.37, 0.4643], ["Ga", "8b", 0.2042, 0.2102, 0.4728], ["Ga", "8b", 0.216, 0.0442, 0.4935], ["O", "4a", 0, 0.0525, 0.4845], ["O", "4a", 0, 0.2205, 0.3655], ["O", "8b", 0.2101, 0.3732, 0.8515], ["O", "8b", 0.2116, 0.2107, 0.818], ["O", "8b", 0.2243, 0.4635, 0.324]], "relaxed_in": "r²SCAN", "starting_structure": "a guess, made by putting other elements into another crystal's structure, and relaxing or resizing it with learned potentials"}, "values": {"highest_mode_slope_cm-1_per_GPa": 2.5, "highest_mode_gruneisen_parameter": 0.24, "least_gruneisen_parameter_of_modes_from_50_cm-1": -0.14, "modes": [{"frequency_cm-1": 70, "symmetry": "B2", "allowed_in": "Raman and infrared", "gruneisen_parameter": 1.8, "slope_cm-1_per_GPa": 1.6, "kinetic_energy_and_motion": "Ba 96%"}, {"frequency_cm-1": 77, "symmetry": "A1", "allowed_in": "Raman and infrared", "gruneisen_parameter": 2.9, "slope_cm-1_per_GPa": 2.9, "kinetic_energy_and_motion": "Ba 85%"}, {"frequency_cm-1": 78, "symmetry": "A2", "allowed_in": "Raman", "gruneisen_parameter": 1.5, "slope_cm-1_per_GPa": 1.5, "kinetic_energy_and_motion": "Ba 71%, O 15%"}, {"frequency_cm-1": 82, "symmetry": "B1", "allowed_in": "Raman and infrared", "gruneisen_parameter": 2.6, "slope_cm-1_per_GPa": 2.8, "kinetic_energy_and_motion": "Ga 60%, O 35%"}, {"frequency_cm-1": 83, "symmetry": "A1", "allowed_in": "Raman and infrared", "gruneisen_parameter": 1.9, "slope_cm-1_per_GPa": 2.0, "kinetic_energy_and_motion": "Ba 80%"}, {"frequency_cm-1": 85, "symmetry": "B2", "allowed_in": "Raman and infrared", "gruneisen_parameter": 1.8, "slope_cm-1_per_GPa": 2.0, "kinetic_energy_and_motion": "Ba 80%"}, {"frequency_cm-1": 91, "symmetry": "A2", "allowed_in": "Raman", "gruneisen_parameter": 0.4, "slope_cm-1_per_GPa": 0.5, "kinetic_energy_and_motion": "Ga 47%, O 27%, Ba 26%"}, {"frequency_cm-1": 93, "symmetry": "B2", "allowed_in": "Raman and infrared", "gruneisen_parameter": 2.1, "slope_cm-1_per_GPa": 2.6, "kinetic_energy_and_motion": "Ba 90%"}, {"frequency_cm-1": 95, "symmetry": "A1", "allowed_in": "Raman and infrared", "gruneisen_parameter": 1.6, "slope_cm-1_per_GPa": 2.0, "kinetic_energy_and_motion": "Ba 76%"}, {"frequency_cm-1": 99, "symmetry": "A1", "allowed_in": "Raman and infrared", "gruneisen_parameter": 1.0, "slope_cm-1_per_GPa": 1.2, "kinetic_energy_and_motion": "Ga 55%, O 33%"}, {"frequency_cm-1": 99, "symmetry": "B1", "allowed_in": "Raman and infrared", "gruneisen_parameter": 0.7, "slope_cm-1_per_GPa": 0.9, "kinetic_energy_and_motion": "Ga 44%, O 33%, Ba 23%"}, {"frequency_cm-1": 105, "symmetry": "A2", "allowed_in": "Raman", "gruneisen_parameter": 0.5, "slope_cm-1_per_GPa": 0.7, "kinetic_energy_and_motion": "Ba 60%, Ga 32%"}, {"frequency_cm-1": 106, "symmetry": "B1", "allowed_in": "Raman and infrared", "gruneisen_parameter": 0.3, "slope_cm-1_per_GPa": 0.5, "kinetic_energy_and_motion": "Ba 52%, Ga 36%"}, {"frequency_cm-1": 113, "symmetry": "B1", "allowed_in": "Raman and infrared", "gruneisen_parameter": 3.0, "slope_cm-1_per_GPa": 4.4, "kinetic_energy_and_motion": "Ga 41%, Ba 39%, O 20%"}, {"frequency_cm-1": 117, "symmetry": "B2", "allowed_in": "Raman and infrared", "gruneisen_parameter": 3.3, "slope_cm-1_per_GPa": 4.9, "kinetic_energy_and_motion": "O 61%, Ba 29%"}, {"frequency_cm-1": 117, "symmetry": "A1", "allowed_in": "Raman and infrared", "gruneisen_parameter": 1.9, "slope_cm-1_per_GPa": 2.9, "kinetic_energy_and_motion": "Ba 61%, O 21%, Ga 18%"}, {"frequency_cm-1": 122, "symmetry": "B2", "allowed_in": "Raman and infrared", "gruneisen_parameter": 2.1, "slope_cm-1_per_GPa": 3.3, "kinetic_energy_and_motion": "Ba 41%, O 39%, Ga 20%"}, {"frequency_cm-1": 124, "symmetry": "A2", "allowed_in": "Raman", "gruneisen_parameter": 0.3, "slope_cm-1_per_GPa": 0.5, "kinetic_energy_and_motion": "Ga 74%, O 21%"}, {"frequency_cm-1": 139, "symmetry": "A1", "allowed_in": "Raman and infrared", "gruneisen_parameter": 2.2, "slope_cm-1_per_GPa": 3.9, "kinetic_energy_and_motion": "O 52%, Ga 35%"}, {"frequency_cm-1": 141, "symmetry": "A2", "allowed_in": "Raman", "gruneisen_parameter": 0.6, "slope_cm-1_per_GPa": 1.1, "kinetic_energy_and_motion": "Ga 68%, O 16%, Ba 16%"}, {"frequency_cm-1": 146, "symmetry": "B1", "allowed_in": "Raman and infrared", "gruneisen_parameter": 1.5, "slope_cm-1_per_GPa": 2.9, "kinetic_energy_and_motion": "Ga 46%, Ba 34%, O 20%"}, {"frequency_cm-1": 155, "symmetry": "A1", "allowed_in": "Raman and infrared", "gruneisen_parameter": 2.5, "slope_cm-1_per_GPa": 5.0, "kinetic_energy_and_motion": "O 67%, Ga 18%, Ba 15%"}, {"frequency_cm-1": 155, "symmetry": "A2", "allowed_in": "Raman", "gruneisen_parameter": 0.4, "slope_cm-1_per_GPa": 0.8, "kinetic_energy_and_motion": "Ga 64%, O 20%, Ba 17%"}, {"frequency_cm-1": 169, "symmetry": "B2", "allowed_in": "Raman and infrared", "gruneisen_parameter": 1.9, "slope_cm-1_per_GPa": 4.2, "kinetic_energy_and_motion": "O 62%, Ga 29%"}, {"frequency_cm-1": 177, "symmetry": "B2", "allowed_in": "Raman and infrared", "gruneisen_parameter": 0.97, "slope_cm-1_per_GPa": 2.2, "kinetic_energy_and_motion": "O 66%, Ga 31%"}, {"frequency_cm-1": 181, "symmetry": "A1", "allowed_in": "Raman and infrared", "gruneisen_parameter": 1.5, "slope_cm-1_per_GPa": 3.5, "kinetic_energy_and_motion": "O 78%, Ga 20%"}, {"frequency_cm-1": 186, "symmetry": "B2", "allowed_in": "Raman and infrared", "gruneisen_parameter": 0.82, "slope_cm-1_per_GPa": 2.0, "kinetic_energy_and_motion": "O 54%, Ga 41%"}, {"frequency_cm-1": 202, "symmetry": "A1", "allowed_in": "Raman and infrared", "gruneisen_parameter": 0.63, "slope_cm-1_per_GPa": 1.6, "kinetic_energy_and_motion": "Ga 46%, O 46%"}, {"frequency_cm-1": 206, "symmetry": "A2", "allowed_in": "Raman", "gruneisen_parameter": 0.26, "slope_cm-1_per_GPa": 0.7, "kinetic_energy_and_motion": "O 84%, Ga 15%"}, {"frequency_cm-1": 210, "symmetry": "B2", "allowed_in": "Raman and infrared", "gruneisen_parameter": 0.91, "slope_cm-1_per_GPa": 2.5, "kinetic_energy_and_motion": "O 69%, Ga 31%"}, {"frequency_cm-1": 212, "symmetry": "B1", "allowed_in": "Raman and infrared", "gruneisen_parameter": -0.14, "slope_cm-1_per_GPa": -0.4, "kinetic_energy_and_motion": "O 67%, Ga 29%"}, {"frequency_cm-1": 218, "symmetry": "A1", "allowed_in": "Raman and infrared", "gruneisen_parameter": 0.99, "slope_cm-1_per_GPa": 2.8, "kinetic_energy_and_motion": "O 72%, Ga 26%"}, {"frequency_cm-1": 226, "symmetry": "A2", "allowed_in": "Raman", "gruneisen_parameter": 0.29, "slope_cm-1_per_GPa": 0.8, "kinetic_energy_and_motion": "O 68%, Ga 31%"}, {"frequency_cm-1": 237, "symmetry": "A2", "allowed_in": "Raman", "gruneisen_parameter": 0.17, "slope_cm-1_per_GPa": 0.5, "kinetic_energy_and_motion": "O 78%, Ga 21%"}, {"frequency_cm-1": 241, "symmetry": "B1", "allowed_in": "Raman and infrared", "gruneisen_parameter": 0.3, "slope_cm-1_per_GPa": 0.9, "kinetic_energy_and_motion": "Ga 66%, O 34%"}, {"frequency_cm-1": 243, "symmetry": "A1", "allowed_in": "Raman and infrared", "gruneisen_parameter": 0.25, "slope_cm-1_per_GPa": 0.8, "kinetic_energy_and_motion": "Ga 58%, O 42%"}, {"frequency_cm-1": 245, "symmetry": "B2", "allowed_in": "Raman and infrared", "gruneisen_parameter": 0.88, "slope_cm-1_per_GPa": 2.8, "kinetic_energy_and_motion": "Ga 51%, O 45%"}, {"frequency_cm-1": 248, "symmetry": "B1", "allowed_in": "Raman and infrared", "gruneisen_parameter": 0.18, "slope_cm-1_per_GPa": 0.6, "kinetic_energy_and_motion": "O 78%, Ga 22%"}, {"frequency_cm-1": 248, "symmetry": "B2", "allowed_in": "Raman and infrared", "gruneisen_parameter": 0.28, "slope_cm-1_per_GPa": 0.9, "kinetic_energy_and_motion": "Ga 56%, O 44%"}, {"frequency_cm-1": 254, "symmetry": "A2", "allowed_in": "Raman", "gruneisen_parameter": 0.41, "slope_cm-1_per_GPa": 1.4, "kinetic_energy_and_motion": "Ga 65%, O 33%"}, {"frequency_cm-1": 258, "symmetry": "B1", "allowed_in": "Raman and infrared", "gruneisen_parameter": 0.16, "slope_cm-1_per_GPa": 0.5, "kinetic_energy_and_motion": "Ga 73%, O 26%"}, {"frequency_cm-1": 260, "symmetry": "B2", "allowed_in": "Raman and infrared", "gruneisen_parameter": 0.14, "slope_cm-1_per_GPa": 0.5, "kinetic_energy_and_motion": "Ga 80%, O 20%"}, {"frequency_cm-1": 270, "symmetry": "A2", "allowed_in": "Raman", "gruneisen_parameter": 0.17, "slope_cm-1_per_GPa": 0.6, "kinetic_energy_and_motion": "Ga 73%, O 26%"}, {"frequency_cm-1": 274, "symmetry": "A1", "allowed_in": "Raman and infrared", "gruneisen_parameter": 0.52, "slope_cm-1_per_GPa": 1.8, "kinetic_energy_and_motion": "O 62%, Ga 35%"}, {"frequency_cm-1": 281, "symmetry": "A1", "allowed_in": "Raman and infrared", "gruneisen_parameter": 0.57, "slope_cm-1_per_GPa": 2.1, "kinetic_energy_and_motion": "O 56%, Ga 43%"}, {"frequency_cm-1": 295, "symmetry": "B1", "allowed_in": "Raman and infrared", "gruneisen_parameter": 0.32, "slope_cm-1_per_GPa": 1.2, "kinetic_energy_and_motion": "O 56%, Ga 42%"}, {"frequency_cm-1": 305, "symmetry": "A1", "allowed_in": "Raman and infrared", "gruneisen_parameter": 0.52, "slope_cm-1_per_GPa": 2.0, "kinetic_energy_and_motion": "O 66%, Ga 33%"}, {"frequency_cm-1": 308, "symmetry": "B2", "allowed_in": "Raman and infrared", "gruneisen_parameter": 0.61, "slope_cm-1_per_GPa": 2.4, "kinetic_energy_and_motion": "O 75%, Ga 24%"}, {"frequency_cm-1": 322, "symmetry": "B2", "allowed_in": "Raman and infrared", "gruneisen_parameter": 0.37, "slope_cm-1_per_GPa": 1.6, "kinetic_energy_and_motion": "O 73%, Ga 26%"}, {"frequency_cm-1": 333, "symmetry": "A1", "allowed_in": "Raman and infrared", "gruneisen_parameter": 0.51, "slope_cm-1_per_GPa": 2.2, "kinetic_energy_and_motion": "O 68%, Ga 32%"}, {"frequency_cm-1": 350, "symmetry": "B2", "allowed_in": "Raman and infrared", "gruneisen_parameter": 0.8, "slope_cm-1_per_GPa": 3.6, "kinetic_energy_and_motion": "O 83%, Ga 17%"}, {"frequency_cm-1": 380, "symmetry": "A1", "allowed_in": "Raman and infrared", "gruneisen_parameter": 1.09, "slope_cm-1_per_GPa": 5.3, "kinetic_energy_and_motion": "O 72%, Ga 27%"}, {"frequency_cm-1": 409, "symmetry": "B2", "allowed_in": "Raman and infrared", "gruneisen_parameter": 0.72, "slope_cm-1_per_GPa": 3.8, "kinetic_energy_and_motion": "O 56%, Ga 43%"}, {"frequency_cm-1": 459, "symmetry": "A2", "allowed_in": "Raman", "gruneisen_parameter": 1.19, "slope_cm-1_per_GPa": 7.0, "kinetic_energy_and_motion": "O 90%; stretches Ga–O"}, {"frequency_cm-1": 470, "symmetry": "B1", "allowed_in": "Raman and infrared", "gruneisen_parameter": 1.01, "slope_cm-1_per_GPa": 6.1, "kinetic_energy_and_motion": "O 86%; stretches Ga–O"}, {"frequency_cm-1": 484, "symmetry": "A1", "allowed_in": "Raman and infrared", "gruneisen_parameter": 1.15, "slope_cm-1_per_GPa": 7.2, "kinetic_energy_and_motion": "O 89%; stretches Ga–O"}, {"frequency_cm-1": 503, "symmetry": "A2", "allowed_in": "Raman", "gruneisen_parameter": 0.92, "slope_cm-1_per_GPa": 6.0, "kinetic_energy_and_motion": "O 77%, Ga 23%; stretches Ga–O"}, {"frequency_cm-1": 507, "symmetry": "B1", "allowed_in": "Raman and infrared", "gruneisen_parameter": 0.92, "slope_cm-1_per_GPa": 6.1, "kinetic_energy_and_motion": "O 77%, Ga 23%; stretches Ga–O"}, {"frequency_cm-1": 512, "symmetry": "A1", "allowed_in": "Raman and infrared", "gruneisen_parameter": 0.98, "slope_cm-1_per_GPa": 6.5, "kinetic_energy_and_motion": "O 77%, Ga 23%; stretches Ga–O"}, {"frequency_cm-1": 513, "symmetry": "B2", "allowed_in": "Raman and infrared", "gruneisen_parameter": 1.0, "slope_cm-1_per_GPa": 6.7, "kinetic_energy_and_motion": "O 78%, Ga 22%; stretches Ga–O"}, {"frequency_cm-1": 517, "symmetry": "B1", "allowed_in": "Raman and infrared", "gruneisen_parameter": 0.88, "slope_cm-1_per_GPa": 5.9, "kinetic_energy_and_motion": "O 76%, Ga 24%; stretches Ga–O"}, {"frequency_cm-1": 525, "symmetry": "A2", "allowed_in": "Raman", "gruneisen_parameter": 0.98, "slope_cm-1_per_GPa": 6.7, "kinetic_energy_and_motion": "O 77%, Ga 23%; stretches Ga–O"}, {"frequency_cm-1": 536, "symmetry": "A1", "allowed_in": "Raman and infrared", "gruneisen_parameter": 0.84, "slope_cm-1_per_GPa": 5.8, "kinetic_energy_and_motion": "O 84%, Ga 16%; stretches Ga–O"}, {"frequency_cm-1": 541, "symmetry": "B2", "allowed_in": "Raman and infrared", "gruneisen_parameter": 0.95, "slope_cm-1_per_GPa": 6.6, "kinetic_energy_and_motion": "O 80%, Ga 20%; stretches Ga–O"}, {"frequency_cm-1": 574, "symmetry": "B2", "allowed_in": "Raman and infrared", "gruneisen_parameter": 0.91, "slope_cm-1_per_GPa": 6.7, "kinetic_energy_and_motion": "O 80%, Ga 20%; stretches Ga–O"}, {"frequency_cm-1": 654, "symmetry": "B2", "allowed_in": "Raman and infrared", "gruneisen_parameter": 0.69, "slope_cm-1_per_GPa": 5.9, "kinetic_energy_and_motion": "O 89%; stretches Ga–O"}, {"frequency_cm-1": 655, "symmetry": "B1", "allowed_in": "Raman and infrared", "gruneisen_parameter": 0.57, "slope_cm-1_per_GPa": 4.8, "kinetic_energy_and_motion": "O 90%; stretches Ga–O"}, {"frequency_cm-1": 657, "symmetry": "A2", "allowed_in": "Raman", "gruneisen_parameter": 0.53, "slope_cm-1_per_GPa": 4.5, "kinetic_energy_and_motion": "O 89%; stretches Ga–O"}, {"frequency_cm-1": 658, "symmetry": "A1", "allowed_in": "Raman and infrared", "gruneisen_parameter": 0.76, "slope_cm-1_per_GPa": 6.4, "kinetic_energy_and_motion": "O 88%; stretches Ga–O"}, {"frequency_cm-1": 660, "symmetry": "B1", "allowed_in": "Raman and infrared", "gruneisen_parameter": 0.83, "slope_cm-1_per_GPa": 7.1, "kinetic_energy_and_motion": "O 88%; stretches Ga–O"}, {"frequency_cm-1": 663, "symmetry": "A2", "allowed_in": "Raman", "gruneisen_parameter": 0.62, "slope_cm-1_per_GPa": 5.3, "kinetic_energy_and_motion": "O 88%; stretches Ga–O"}, {"frequency_cm-1": 668, "symmetry": "A1", "allowed_in": "Raman and infrared", "gruneisen_parameter": 0.56, "slope_cm-1_per_GPa": 4.9, "kinetic_energy_and_motion": "O 89%; stretches Ga–O"}, {"frequency_cm-1": 669, "symmetry": "B1", "allowed_in": "Raman and infrared", "gruneisen_parameter": 0.57, "slope_cm-1_per_GPa": 4.9, "kinetic_energy_and_motion": "O 92%; stretches Ga–O"}, {"frequency_cm-1": 687, "symmetry": "A2", "allowed_in": "Raman", "gruneisen_parameter": 0.57, "slope_cm-1_per_GPa": 5.0, "kinetic_energy_and_motion": "O 92%; stretches Ga–O"}, {"frequency_cm-1": 714, "symmetry": "A1", "allowed_in": "Raman and infrared", "gruneisen_parameter": 0.59, "slope_cm-1_per_GPa": 5.5, "kinetic_energy_and_motion": "O 90%; stretches Ga–O"}, {"frequency_cm-1": 717, "symmetry": "B2", "allowed_in": "Raman and infrared", "gruneisen_parameter": 0.39, "slope_cm-1_per_GPa": 3.6, "kinetic_energy_and_motion": "O 97%; stretches Ga–O"}, {"frequency_cm-1": 738, "symmetry": "B2", "allowed_in": "Raman and infrared", "gruneisen_parameter": 0.59, "slope_cm-1_per_GPa": 5.7, "kinetic_energy_and_motion": "O 93%; stretches Ga–O"}, {"frequency_cm-1": 779, "symmetry": "B1", "allowed_in": "Raman and infrared", "gruneisen_parameter": 0.4, "slope_cm-1_per_GPa": 4.0, "kinetic_energy_and_motion": "O 97%; stretches Ga–O"}, {"frequency_cm-1": 783, "symmetry": "A2", "allowed_in": "Raman", "gruneisen_parameter": 0.35, "slope_cm-1_per_GPa": 3.6, "kinetic_energy_and_motion": "O 97%; stretches Ga–O"}, {"frequency_cm-1": 797, "symmetry": "A2", "allowed_in": "Raman", "gruneisen_parameter": 0.41, "slope_cm-1_per_GPa": 4.2, "kinetic_energy_and_motion": "O 93%; stretches Ga–O"}, {"frequency_cm-1": 805, "symmetry": "B1", "allowed_in": "Raman and infrared", "gruneisen_parameter": 0.24, "slope_cm-1_per_GPa": 2.5, "kinetic_energy_and_motion": "O 94%; stretches Ga–O"}], "bulk_modulus_GPa": 77, "percent_change_of_axes_for_1_percent_of_volume": {"a": 0.51, "b": 0.17, "c": 0.32}}, "ground_state": {"method": "r²SCAN", "program": "dft", "energy_above_hull_meV_per_atom": 0, "magnetic_order": "none"}, "notes_on_the_results": {"notes": ["A separate calculation of its harmonic spectrum, by frozen waves, found no imaginary mode at its own wavevectors."]}, "run_times": {"this_property": ["r²SCAN relaxation in a fixed cell, 6 runs (28 atoms, 96 k-points): from 19 s (1 step) to 74 s (6 steps) on 16 vCPUs (AMD EPYC), summing to 4.5 min.", "r²SCAN DFPT Γ-point phonons with their ground state, 3 runs (28 atoms, 24 k-points): 62 to 74 s each on 16 vCPUs (AMD EPYC), summing to 3.5 min.", "Together these used 2.1 vCPU-hours."]}}